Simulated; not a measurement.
{"formula": "Rb3Hg2NiCl9", "space_group": "P-3m1", "property": "electric field gradients and quadrupole couplings", "method": {"name": "r²SCAN+U+rVV10 (U = 2.4 eV on Ni)", "program": "our DFT code", "known_error": "These runs use our DFT code's usual PAW data, as the ground state did."}, "notes": ["The gradients are for atoms at rest. Vzz is the tensor's principal value of largest size. A coupling is the size of eQVzz/h, for the isotope's tabulated quadrupole moment Q (Stone, IAEA, INDC(NDS)-0833, 2021). A site's number counts its element's sites in the structure's order.", "Spin–orbit coupling is left out, which can move the gradients at and beside Hg. In our tests it moved some heavy elements' by next to nothing, and Bi's in Bi₂Se₃ by over half.", "We haven't compared a gradient at Hg with measurement, so the known error doesn't cover it.", "The gradients are those of the magnetic state, whose order, uneven filling of the orbitals or slight distortion can give a site a gradient or an asymmetry that the structure's symmetry forbids. Where it makes a site's atoms differ, the largest is given. An NQR line leaves out the hyperfine field of that order, which would split it.", "The remaining notes are on the crystal's structure and ground state.", "In our tests on five chlorides and bromides, the gap in r²SCAN with a U was up to 1.5 eV too narrow.", "r²SCAN+U+rVV10 can choose the wrong magnetic order, or give one to a crystal that really has none."], "caution": "Some of these results are doubtful; see the notes after them.", "values": {"sites": {"Rb1": {"Vzz_1e21_V_per_m2": -0.21, "asymmetry": 0.02, "isotope": "87Rb", "quadrupole_coupling_size_MHz": 0.681, "highest_NQR_line_MHz": 0.341}, "Rb2": {"Vzz_1e21_V_per_m2": 0.147, "asymmetry": 0.04, "isotope": "87Rb", "quadrupole_coupling_size_MHz": 0.474, "highest_NQR_line_MHz": 0.237}, "Hg": {"Vzz_1e21_V_per_m2": -0.56, "asymmetry": 0.5, "Vzz_axis": "along c", "isotope": "201Hg", "quadrupole_coupling_size_MHz": 5.27, "highest_NQR_line_MHz": 2.74}, "Ni": {"Vzz_1e21_V_per_m2": 0.074, "asymmetry": 0.88, "isotope": "61Ni", "quadrupole_coupling_size_MHz": 0.29, "highest_NQR_line_MHz": 0.163}, "Cl1": {"Vzz_1e21_V_per_m2": 16.5, "asymmetry": 0.01, "isotope": "35Cl", "quadrupole_coupling_size_MHz": 32.6, "highest_NQR_line_MHz": 16.3}, "Cl2": {"Vzz_1e21_V_per_m2": 15.9, "asymmetry": 0.0, "isotope": "35Cl", "quadrupole_coupling_size_MHz": 31.4, "highest_NQR_line_MHz": 15.7}}}, "structure": {"cell": {"a": 7.217, "c": 8.848}, "sites": [["Rb", "1a", 0, 0, 0], ["Rb", "2d", "1/3", "2/3", 0.3336], ["Hg", "2d", "1/3", "2/3", 0.8204], ["Ni", "1b", 0, 0, 0.5], ["Cl", "3e", 0.5, 0, 0], ["Cl", "6i", 0.1578, 0.8422, 0.6565]], "relaxed_in": "r²SCAN+U+rVV10 (U = 2.4 eV on Ni)", "starting_structure": "a calculated one from the Alexandria database"}, "ground_state": {"method": "r²SCAN+U+rVV10", "program": "our DFT code", "energy_above_hull_meV_per_atom": 45, "magnetic_order": "antiferromagnetic"}, "notes_on_the_results": {"notes": ["The gradient at Ni is less sure than the known error says. In our repeats of gradients over 0.3 × 10²¹ V/m² that passed our other checks, our DFT code's and VASP's sizes differed by over a quarter at 17 of 48 sites of Ni, against 4% of the sites of most other elements.", "Where the asymmetry is near 1, Vzz's sign and axis say little.", "The remaining notes are on the crystal's structure and ground state.", "A non-collinear magnetic order, of which none was calculated, is likely to be lower."]}, "run_times": {"this_property": ["Our DFT code, r²SCAN+U+rVV10 single point with electric field gradients (30 atoms, 72 k-points, spin-polarised): 2.2 min on 16 vCPUs (Intel Xeon)."]}}